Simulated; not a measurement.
{"formula": "MgMnB2O5", "space_group": "P-1", "property": "electric field gradients and quadrupole couplings", "method": {"name": "r²SCAN+U (U = 1.7 eV on Mn)", "program": "dft", "known_error": "In our tests on 74 crystals, none a known magnet or with a U, 83 quadrupole couplings lay typically 10% from the measured ones, but small ones can be far off, and in four salts with nearly degenerate d orbitals Fe's Mössbauer splittings were mostly 1.6 to 3 times too large."}, "notes": ["The gradients are for atoms at rest. Vzz is the tensor's principal value of largest size. A coupling is the size of eQVzz/h, for the isotope's tabulated quadrupole moment Q (Stone, IAEA, INDC(NDS)-0833, 2021). A site's number counts its element's sites in the structure's order.", "The gradients are those of the magnetic state, whose order, uneven filling of the orbitals or slight distortion can give a site a gradient or an asymmetry that the structure's symmetry forbids. Where it makes a site's atoms differ, the largest is given. An NQR line leaves out the hyperfine field of that order, which would split it.", "The remaining notes are on the crystal's structure and ground state.", "In our tests on oxides of divalent Mn or Ni, the gap in r²SCAN with a U was mostly too narrow, by up to 1.8 eV.", "r²SCAN+U can choose the wrong magnetic order, or give one to a crystal that really has none."], "caution": "Some of these results are doubtful; see the notes after them.", "values": {"sites": {"Mg": {"Vzz_1e21_V_per_m2": 0.92, "asymmetry": 0.14, "isotope": "25Mg", "quadrupole_coupling_size_MHz": 4.43, "highest_NQR_line_MHz": 1.32}, "Mn": {"Vzz_1e21_V_per_m2": 2.46, "asymmetry": 0.16, "isotope": "55Mn", "quadrupole_coupling_size_MHz": 19.7, "highest_NQR_line_MHz": 5.87}, "B1": {"Vzz_1e21_V_per_m2": 2.72, "asymmetry": 0.41, "Vzz_axis": "at 89° to its shortest bond (to O)", "isotope": "11B", "quadrupole_coupling_size_MHz": 2.67, "highest_NQR_line_MHz": 1.37}, "B2": {"Vzz_1e21_V_per_m2": 2.67, "asymmetry": 0.54, "Vzz_axis": "at 89° to its shortest bond (to O)", "isotope": "11B", "quadrupole_coupling_size_MHz": 2.62, "highest_NQR_line_MHz": 1.37}, "O1": {"Vzz_1e21_V_per_m2": -5.92, "asymmetry": 0.8, "isotope": "17O", "quadrupole_coupling_size_MHz": 3.66, "highest_NQR_line_MHz": 1.0}, "O2": {"Vzz_1e21_V_per_m2": -8.28, "asymmetry": 0.49, "isotope": "17O", "quadrupole_coupling_size_MHz": 5.13, "highest_NQR_line_MHz": 1.47}, "O3": {"Vzz_1e21_V_per_m2": -5.38, "asymmetry": 0.82, "isotope": "17O", "quadrupole_coupling_size_MHz": 3.33, "highest_NQR_line_MHz": 0.908}, "O4": {"Vzz_1e21_V_per_m2": -6.1, "asymmetry": 0.8, "isotope": "17O", "quadrupole_coupling_size_MHz": 3.77, "highest_NQR_line_MHz": 1.03}, "O5": {"Vzz_1e21_V_per_m2": 8.42, "asymmetry": 0.63, "isotope": "17O", "quadrupole_coupling_size_MHz": 5.22, "highest_NQR_line_MHz": 1.47}}}, "structure": {"cell": {"a": 3.18, "b": 6.181, "c": 9.411, "alpha": 104.24, "beta": 89.98, "gamma": 92.13}, "sites": [["Mg", "2i", 0.2316, 0.3699, 0.0987], ["Mn", "2i", 0.2527, 0.7826, 0.6375], ["B", "2i", 0.3168, 0.3196, 0.6536], ["B", "2i", 0.3256, 0.8793, 0.165], ["O", "2i", 0.2117, 0.0905, 0.174], ["O", "2i", 0.2432, 0.2822, 0.5085], ["O", "2i", 0.2644, 0.52, 0.7512], ["O", "2i", 0.2645, 0.6953, 0.0519], ["O", "2i", 0.4681, 0.1407, 0.7044]], "relaxed_in": "r²SCAN+U (U = 1.7 eV on Mn)", "starting_structure": "a calculated one from the Materials Project"}, "ground_state": {"method": "r²SCAN+U", "program": "dft", "energy_above_hull_meV_per_atom": 0, "magnetic_order": "antiferromagnetic"}, "notes_on_the_results": {"notes": ["By Löwdin's projections, B1's p orbital along the axis of Vzz holds 0.53 electrons, and the two across it 0.64 each on average; B2's p orbital along the axis of Vzz holds 0.53 electrons, and the two across it 0.64 each on average. These counts move charge from anions to cations, so they compare only between sites with like neighbours, and to about 0.03 electron. In our tests an imbalance of under 0.2 electron followed the gradient poorly.", "Where the asymmetry is near 1, Vzz's sign and axis say little."]}, "run_times": {"this_property": ["r²SCAN+U single point with electric field gradients (36 atoms, 108 k-points, spin-polarised): 32 s on 16 vCPUs (AMD EPYC).", "r²SCAN+U single point (36 atoms, 108 k-points, spin-polarised): 38 s on 16 vCPUs (AMD EPYC).", "Together these used 19 vCPU-minutes."]}}